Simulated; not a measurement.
{"formula": "Cr3Te2S2", "space_group": "C2/m", "property": "band gap", "method": {"name": "HSE06, without phonons or spin–orbit coupling", "program": "dft", "known_error": "In our tests HSE06 and r²SCAN disagreed on which magnets are half-metals, as on Co₂MnSi and Co₂FeSi, and we have no test of one spin's gap against measurement."}, "notes": ["HSE06 exaggerates a metal's splitting of the spins, and can make a half-metal of one that really has no such gap, or no moments.", "The calculation keeps the crystal's symmetry, so it could miss a gap that needs orbitals or charges to order, or atoms to pair.", "The remaining notes are on the crystal's structure and ground state.", "Without a U, r²SCAN can turn an insulating sulfide or selenide with moments into a metal, as r²SCAN did GaV₄S₈ in our tests, though most such metals had no gap in HSE06 either.", "r²SCAN can give a metal moments that are too large, or that the real one lacks, and can choose the wrong order.", "r²SCAN's large moments on Cr made several metals' volumes over 5% too large in our tests."], "values": {"band_gap_eV": 0.0, "gap_of_one_spin_eV": 1.76}, "structure": {"cell": {"a": 13.223, "b": 3.803, "c": 6.497, "beta": 112.6}, "sites": [["Cr", "2a", 0, 0, 0], ["Cr", "4i", 0.2627, 0, 0.2233], ["Te", "4i", 0.3734, 0, 0.6893], ["S", "4i", 0.1394, 0, 0.8411]], "relaxed_in": "r²SCAN", "starting_structure": "a calculated one from the Alexandria database"}, "ground_state": {"method": "r²SCAN", "program": "dft", "energy_above_hull_meV_per_atom": 14, "band_gap_eV": 0.0, "band_gap_with_spin_orbit_eV": 0.0, "magnetic_order": "ferromagnetic"}, "notes_on_the_results": {"notes": ["It is a half-metal in HSE06: the minority spin has a gap of 1.76 eV, with the Fermi level about 0.6 eV above the gap's lower edge.", "In r²SCAN it is a half-metal too."]}, "run_times": {"this_property": ["HSE06 single point with band energies, 2 runs (7 atoms, 135 k-points, bands at 14 k-points, spin-polarised): 58 to 60 s each on 16 vCPUs (AMD EPYC).", "PBEsol+U single point, 6 runs (7 atoms, 16 k-points, spin-polarised): 4 to 8 s each on 4 vCPUs (AMD EPYC), summing to 40 s.", "PBEsol+U search for the lowest filling of the orbitals (7 atoms, 16 k-points, spin-polarised, light settings): 6 s on 4 vCPUs (AMD EPYC).", "Together these used 35 vCPU-minutes."]}}